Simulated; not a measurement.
{"formula": "Gd2ReO5", "space_group": "P4/n", "property": "band gap", "method": {"name": "HSE06, without phonons or spin–orbit coupling, but for the values that name the coupling", "program": "dft", "known_error": "In our tests on 25 oxides of early transition metals to which it gave 2 to 4 eV, HSE06 missed the measured gap, mostly an edge of absorption, by 0.4 eV on average, and was usually too wide."}, "notes": ["That is with the moments along c, and is only an estimate, since a magnet's band edges may be other states in the two methods.", "The remaining notes are on the crystal's structure and ground state.", "r²SCAN can choose the wrong magnetic order, or give one to a crystal that really has none."], "caution": "The crystal's structure or ground state is in some doubt; see the notes after the results.", "structure": {"origin_choice": 2, "cell": {"a": 8.577, "c": 5.712}, "sites": [["Gd", "8g", 0.0998, 0.6085, 0.2495], ["Re", "2c", 0.25, 0.25, 0.1511], ["Re", "2c", 0.25, 0.25, 0.5413], ["O", "2a", 0.25, 0.75, 0], ["O", "2b", 0.25, 0.75, 0.5], ["O", "8g", 0.0497, 0.1592, 0.6027], ["O", "8g", 0.0497, 0.3428, 0.0984]], "relaxed_in": "r²SCAN", "starting_structure": "a measured one from the Crystallography Open Database"}, "values": {"band_gap_eV": 2.05, "gap_type": "direct", "valence_top_at": "Z", "conduction_bottom_at": "Z", "least_direct_gap_eV": 2.05, "band_gap_with_spin_orbit_eV": 1.93}, "ground_state": {"method": "r²SCAN", "program": "dft", "energy_above_hull_meV_per_atom": 0, "band_gap_eV": 1.16, "band_gap_with_spin_orbit_eV": 1.03, "magnetic_order": "antiferromagnetic"}, "notes_on_the_results": {"notes": ["The gap with spin–orbit coupling is HSE06's, less the 0.12 eV that the coupling takes from the gap in r²SCAN on this structure.", "The remaining notes are on the crystal's structure and ground state.", "The ground state's band edges weren't searched for again with spin–orbit coupling, so its gap with that may be too wide."]}, "run_times": {"this_property": ["HSE06 single point (32 atoms, 16 k-points, spin-polarised): 92 s on 16 vCPUs (Intel Xeon)."]}}